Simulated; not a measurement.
{"formula": "Mg6ZrO8", "space_group": "Fm-3m", "property": "doping limits", "method": {"name": "r²SCAN supercells of the charged native defects, at one k-point, corrected for their size, and set against HSE06's band edges", "program": "VASP 6.6.1, with our DFT code for the band edges and the permittivity, and pydefect 0.10.1 for the correction", "known_error": "Where two crystals' limits differed by 0.75 eV or more, the one with the lower value had reached the higher measured carrier density in 26 of 26 p-type pairs, mostly against three oxides, and 36 of 47 n-type ones, and in wide gaps the limits can be too hopeful by 0.7 eV or more."}, "notes": ["The limits are from vacancies of Mg, Zr and O; interstitial Mg, Zr and O; the antisites O on Mg, O on Zr, Mg on O, Zr on O, Zr on Mg and Mg on Zr. Net charges are in brackets, with any spin. With its electrons paired, each is taken at its usual charges, or, if it has none, at growing charges of both signs, up to one that is too great for it, and beyond 4 only as far as its ions' full charges lead. Unpaired electrons are tried where one of those states has a level for them. A listed state needn't be the defect's stable one anywhere in the gap, and at a high charge may include carriers that the host traps beside it. The supercell has 90 atoms, and its images lie 10.5 Å apart. There, at one mean-value k-point, away from Γ, VASP relaxed 87 defect structures with PBEsol, and then, with r²SCAN, each defect's best at each charge that it held. A relaxation stops, often at its first step in the second functional, once it is predicted to gain under 4 meV more in the first or 8 meV in the second, and that gain is counted. One that runs out of steps may have up to 50 meV left. The size correction (after Kumagai and Oba) uses a static permittivity of 12.2.", "A limit is the Fermi level at which the first of these native defects costs nothing, and says nothing of whether a dopant dissolves or is shallow.", "The remaining notes are on the crystal's structure and ground state.", "The gap in r²SCAN is typically 20 to 30% too narrow, by our tests."], "caution": "Some of these results are doubtful; see the notes after them.", "structure": {"cell": {"a": 8.577}, "sites": [["Mg", "24d", 0, 0.25, 0.25], ["Zr", "4a", 0, 0, 0], ["O", "8c", 0.25, 0.25, 0.25], ["O", "24e", 0.2404, 0, 0]], "relaxed_in": "r²SCAN", "starting_structure": "a guess, made by putting other elements into a structure that a learned potential had relaxed, and scaling its cell"}, "values": {"host_band_gap_eV": 6.21, "p_type_limit_above_valence_band_eV": 2.83, "n_type_limit_below_conduction_band_eV": 1.39, "growth_for_these_limits": "the best for each doping"}, "ground_state": {"method": "r²SCAN", "program": "our DFT code", "energy_above_hull_meV_per_atom": 139, "magnetic_order": "none"}, "notes_on_the_results": {"notes": ["The perfect crystal gains by a distortion that a defect or a carrier set off in another calculation, so it is probably unstable at 0 K, and these numbers are for the undistorted form.", "Aligned by the mean electrostatic potential, HSE06's valence-band top lies 0.87 eV below r²SCAN's, and its conduction-band bottom 0.06 eV above r²SCAN's, whose gap is 5.28 eV with the supercell's settings. HSE06 can make a gap this wide too narrow, and both limits too hopeful. In our tests the limits were up to 0.7 eV too hopeful in main-group oxides and nitrides, and the gaps fell shortest in salts, while those of titanates and a tantalate were about right. The chemical potentials are bounded by the crystal's competing phases, calculated in our DFT code with r²SCAN at 0 K, and by O₂ at 1000 K and 1 bar, with free energies from CODATA and the NIST-JANAF tables. Any lower form of its own formula is ignored. These energies put the crystal 139 meV per atom above its competing phases of other formulas, so it is taken as level with them, which narrows the chemical potentials' range or fixes them. No growth is in equilibrium with so unstable a crystal. Its own atoms' chemical potentials are on average 0.14 eV higher than those that are used, and one element's may be many times that, which could shift a limit either way.", "p-type limit: 2.83 eV, counted from the valence-band top into the gap. With the Fermi level there, interstitial Mg (2+) costs nothing. This is with chemical potentials, counted from the elements at 0 K, of −4.85 eV for Mg, −9.03 eV for Zr and −1.10 eV for O, in equilibrium with O₂ gas at 1000 K and 1 bar, solid MgO from the Materials Project and solid ZrO₂ from the Materials Project.", "In that growth, with the Fermi level at the valence-band top, the formation energies, in the order in which the donors would pin it, are −5.66 eV for interstitial Mg (2+), −9.25 eV for Mg on O (4+), −6.10 eV for Mg on O (3+, spin 1/2), −7.25 eV for interstitial Zr (4+), −3.03 eV for Zr on Mg (2+), −8.52 eV for Zr on O (6+), −6.35 eV for Zr on O (5+, spin 1/2), −2.96 eV for interstitial Zr (3+, spin 1/2), −1.04 eV for the O vacancy (2+), −1.47 eV for Zr on O (4+), 0.55 eV for Zr on O (3+, spin 1/2), 0.38 eV for Mg on O (2+), 1.48 eV for Zr on Mg (+, spin 1/2), 1.86 eV for the O vacancy (+, spin 1/2), 4.51 eV for O on Mg (2+), 4.56 eV for Zr on O (2+, spin 1), 4.82 eV for O on Mg (+, spin 1/2) and 9.16 eV for Zr on O (+, spin 1/2). For a lower form of Zr on O (4+) there is only a rough estimate from PBEsol, by which it would pin the Fermi level later. Interstitial Mg (2+) has 6 O at 2.11 Å.", "n-type limit: 1.39 eV, counted from the conduction-band bottom into the gap. With the Fermi level there, Mg on Zr (2−) costs nothing. This is with chemical potentials, counted from the elements at 0 K, of −0.53 eV for Mg, −0.39 eV for Zr and −5.42 eV for O, in equilibrium with solid MgO from the Materials Project, solid ZrO₂ from the Materials Project and solid ZrO (structure by analogy). The limit depends on how stable solid ZrO really is, for which only a predicted structure was used.", "In that growth, with the Fermi level at the conduction-band bottom, the formation energies, in the order in which the acceptors would pin it, are −2.79 eV for Mg on Zr (2−), −4.37 eV for O on Mg (4−), −1.97 eV for the Mg vacancy (2−), −0.77 eV for the Zr vacancy (4−), 3.17 eV for O on Zr (6−), 2.06 eV for the Zr vacancy (3−, spin 1/2), 4.84 eV for O on Zr (5−, spin 1/2), 2.60 eV for interstitial O (2−), 6.07 eV for O on Zr (4−), 3.17 eV for Mg on O (2−), 1.70 eV for Mg on Zr (−, spin 1/2), 4.57 eV for O on Mg (2−), 2.57 eV for Mg on O (−, spin 1/2), 8.83 eV for O on Zr (3−, spin 1/2), 4.92 eV for interstitial O (−, spin 1/2), 12.16 eV for O on Zr (2−), 8.99 eV for O on Mg (−, spin 1/2) and 15.20 eV for O on Zr (−, spin 1/2). Where a defect costs more at a greater charge, by these energies it never takes that charge with the Fermi level in the gap. For a lower form of interstitial O (2−), O on Mg (3−), a lower form of O on Zr (6−), a lower form of Mg on O (2−), Mg on O (4−) and Zr on O (2−) there is only a rough estimate from PBEsol, by which each would pin the Fermi level later. Mg on Zr (2−) has 6 O at 2.04 Å, where Zr had 6 O at 2.06 Å.", "O on Mg (4+), O on Mg (3+), O on Zr (2+) and O on Zr (+) are left out, since each doesn't hold that charge here, and takes electrons from the valence band or from distant atoms. Zr on O (4−) and Zr on O (3−) are left out, since each doesn't hold that charge here, and gives electrons to the conduction band or to distant atoms. Whether a defect holds a charge was tested only in PBEsol or r²SCAN, so a state that is left out might be held with the Fermi level between r²SCAN's band edge and HSE06's."]}, "run_times": {"this_property": ["Our DFT code, r²SCAN single point (15 atoms, 4×4×4 k-mesh): 4 s on 4 vCPUs (AMD EPYC).", "Our DFT code, HSE06 single point with band energies (15 atoms, 3×3×3 k-mesh, bands at 1 k-point): 13 s on 16 vCPUs (AMD EPYC).", "Our DFT code, r²SCAN single point with band energies (15 atoms, 5×5×5 k-mesh, bands at 4 k-points): 6 s on 4 vCPUs (AMD EPYC).", "Our DFT code, r²SCAN DFPT Γ-point phonons, permittivity and Born charges with their ground state (15 atoms, 4×4×4 k-mesh, further k-points of its own for the field's response): 17 s on 16 vCPUs (AMD EPYC).", "pydefect, finite-size charge corrections, 124 runs: 1 to 4 s each on 4 vCPUs, summing to 4.4 min.", "Its runs, timed or not, include those on the perfect crystal, and any on an element, but not those behind its hull of competing phases."]}}